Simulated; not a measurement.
{"formula": "Tl2CuMnS4", "space_group": "Fddd", "property": "refractive index and optical absorption", "method": {"name": "r²SCAN by independent particles, moved to HSE06's gap, without excitons, local fields, phonons or spin–orbit coupling", "program": "dft", "known_error": "We have no test on magnets, and in our tests on 54 other crystals with direct gaps over 1.2 eV, it missed the refractive index measured below the gap by 3% on average."}, "notes": ["In a magnet one shift for all transitions is crude, and those within an ion's own shell, which colour many such crystals, are missing. With Tl, spin–orbit coupling could lower the edge by anything from almost nothing to about 1.2 eV, and no value from this spectrum is corrected for that. If p, d or f levels of Tl form a band edge, spin–orbit coupling mixes them, which can brighten a weak or forbidden transition, though not one that parity forbids, and can shrink the spread between polarisations.", "Spin–orbit coupling, which is left out, may change the gap and this spectrum.", "HSE06 can hold up moments and open a false gap in a compound that is really a metal, as many with one d electron or a mixed valence are.", "The onsets share the error of HSE06's gap. In our tests on 44 magnetic insulators of 3d metals, HSE06 missed the measured gap, mostly an edge of absorption, by 0.7 eV on average, and was usually too wide.", "Coordinates of k are in the reciprocal axes of the conventional cell.", "The remaining notes are on the crystal's structure and ground state.", "r²SCAN can choose the wrong magnetic order, or give one to a crystal that really has none."], "caution": "The crystal's structure or ground state is in some doubt; see the notes after the results.", "structure": {"origin_choice": 2, "cell": {"a": 5.445, "b": 13.229, "c": 21.56}, "sites": [["Tl", "16g", 0.125, 0.125, 0.4438], ["Cu", "8a", 0.125, 0.125, 0.125], ["Mn", "8b", 0.125, 0.125, 0.625], ["S", "32h", 0.101, 0.2824, 0.9318]], "relaxed_in": "r²SCAN", "starting_structure": "a calculated one, made by putting other elements into a structure from the Materials Project or the Crystallography Open Database and relaxing it with the learned potential PET-OMat"}, "values": {"refractive_index_at_long_wavelengths": 3.06, "electronic_permittivity": 9.39, "refractive_index_at_589_nm": 2.79, "refractive_index_at_589_nm_by_polarisation": {"along a": 2.52, "along b": 2.91, "along c": 3.07}, "birefringence_at_long_wavelengths": 0.472, "birefringence_at_589_nm": 0.558, "abbe_number": null, "onset_of_direct_absorption_at_1_per_μm_eV": 1.13, "onset_above_band_gap_eV": 0.16, "onset_of_direct_absorption_at_10_per_μm_eV": 1.44, "direct_absorption_at_589_nm_per_μm": 18, "efficiency_of_an_ideal_solar_cell_0.5_μm_thick_by_direct_absorption_percent": 25.7}, "ground_state": {"method": "r²SCAN", "program": "dft", "energy_above_hull_meV_per_atom": 54, "magnetic_order": "antiferromagnetic"}, "notes_on_the_results": {"notes": ["Every transition is moved up by 0.46 eV, which makes the least direct gap 1.12 eV, as in HSE06. The band gap in HSE06 is 0.98 eV, and without phonons nothing is absorbed between the two.", "The transition across r²SCAN's least direct gap, at the zone-boundary point k = (0.5, 0.5, 0.5), is weak: its Kane energy 2|p|²/m is 0.06 eV, as a mean over polarisations (0.10 along a, 0.07 along b and 0.01 along c). The first transition at that point whose mean Kane energy is 1 eV or more lies 2.59 eV higher.", "Some polarisation reaches 1 per μm at 1.12 eV, and at 1.24 eV all of them do, a spread of 0.12 eV. By axis, it is first reached at 1.12 eV along a, 1.13 eV along b and 1.24 eV along c. In between, the strongest absorption falls back to 1.5 per μm, at 1.22 eV.", "Up to 8 eV, the mean ε₂, smoothed by 0.1 eV, has peaks of 7.4 at 1.8 eV, 6.3 at 2.7 eV, 8.9 at 4.4 eV and 8.9 at 4.9 eV.", "Light of 589 nm lies above the direct gap, so the index there is the real part of a complex one, which we haven't tested and which can change fast with the wavelength. The mean index doesn't rise from 656 nm to 486, where it is 3.04 and 2.93, so it has no Abbe number.", "Sunlight (AM1.5G) offers 49.4 mA/cm² above the band gap of 0.98 eV, of which a film 500 nm thick on a mirror, with no reflection at its front, absorbs 40.7 by direct transitions. With only the radiative loss of a perfect absorber with that gap, a film's efficiency would be 25.7%.", "The remaining notes are on the crystal's structure and ground state.", "Without a U, the gap in r²SCAN of a compound with moments on an open d shell can be several times too narrow."]}, "run_times": {"this_property": ["HSE06 single point, 2 runs (16 atoms, 24 k-points, spin-polarised): 61 to 95 s each on 16 vCPUs (Intel Xeon).", "PBEsol+U single point, 4 runs (16 atoms, 12 k-points, spin-polarised): 18 to 31 s each on 4 vCPUs (Intel Xeon), summing to 95 s.", "PBEsol+U search for the lowest filling of the orbitals (16 atoms, 12 k-points, spin-polarised, light settings): 93 s on 4 vCPUs (Intel Xeon).", "r²SCAN single point with independent-particle optics (16 atoms, 160 k-points, 80-point k-mesh for the optics, 166 bands, k·p interpolation between the k-points, spin-polarised): 2.0 min on 16 vCPUs (Intel Xeon).", "r²SCAN single point with independent-particle optics (16 atoms, 160 k-points, 1 k-point for the optics, 34 empty bands, spin-polarised): 2.0 min on 16 vCPUs (Intel Xeon).", "Together these used 2.0 vCPU-hours."]}}